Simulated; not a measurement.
{"formula": "Sn", "space_group": "I4_1/amd", "property": "shifts of the vibrations at Γ with pressure", "method": {"name": "harmonic modes at Γ, from force constants by perturbation theory in r²SCAN, in cells with 2% less and more volume, with the shape and atoms relaxed", "program": "The DFT code, with our own scripts for the modes and their slopes", "known_error": "In our only test on a metal, Sb, the slope was nearly twice the measured one, while in 14 insulators without moments, half of 62 measured slopes, all under 10 cm⁻¹ per GPa, were met within 0.4."}, "notes": ["A Grüneisen parameter is −d ln ν/d ln V, and a slope is that times the frequency over the bulk modulus, both at zero pressure and 0 K.", "In our tests, two codes' Grüneisen parameters differed by up to 0.15 for lines above 170 cm⁻¹, and mostly by up to 0.4 for those from 90 to 150, and none under 90 was compared. For a line near 90 cm⁻¹ that pressure softens fast, they were −5.9 and −4.4.", "The k-points can move a metal's low modes far: in our tests a denser mesh raised one by half in one metal, and made a large imaginary one real in another.", "The values leave out spin–orbit coupling.", "The remaining notes are on the crystal's structure and ground state.", "A real form can lie above another if it is made at high pressure or temperature. DFT can also misrank two forms, as r²SCAN puts rutile above anatase, and hcp Co above bcc.", "r²SCAN puts grey tin, the reference for Sn, about 0.1 eV per atom too far below white tin, the metal (against the real difference in Mehl et al., arXiv:2010.07168). So a metal's formation energy can be about 0.1 eV too high for each Sn atom, as our fit to measured intermetallics also finds, with a wide scatter. That changes its energy above the hull only where elemental Sn is a competing phase."], "caution": "The crystal's structure or ground state is in some doubt; see the notes after the results.", "values": {"highest_mode_slope_cm-1_per_GPa": 5.4, "highest_mode_gruneisen_parameter": 2.3, "least_gruneisen_parameter_of_modes_from_50_cm-1": 0.2, "modes": [{"frequency_cm-1": 50, "symmetry": "B1g", "allowed_in": "Raman", "gruneisen_parameter": 0.2, "slope_cm-1_per_GPa": 0.2}, {"frequency_cm-1": 127, "symmetry": "Eg", "allowed_in": "Raman", "gruneisen_parameter": 2.3, "slope_cm-1_per_GPa": 5.4}], "bulk_modulus_GPa": 54, "percent_change_of_axes_for_1_percent_of_volume": {"a": 0.34, "c": 0.33}}, "measured": ["The measured highest Raman-active phonon that isn't an LO mode is 125 cm⁻¹, at room temperature, by Raman spectroscopy, on a film (Edirisinghe et al., arXiv:2407.17609, 2024).", "A measured frequency includes anharmonicity, which a harmonic one leaves out, and a mode that the measurement doesn't see can lie higher.", "Measured: bulk modulus 58.2 GPa (β, 293 K).", "Measured: bulk modulus 52 GPa (polycrystal, annealed, commercial purity).", "Measured: bulk modulus 55.081 GPa (β, isothermal)."], "structure": {"origin_choice": 2, "cell": {"a": 5.881, "c": 3.19}, "sites": [["Sn", "4a", 0, 0.75, 0.125]], "relaxed_in": "r²SCAN", "starting_structure": "a measured one from the Crystallography Open Database"}, "ground_state": {"method": "r²SCAN", "program": "dft", "energy_above_hull_meV_per_atom": 126, "magnetic_order": "none"}, "notes_on_the_results": {"notes": ["A separate calculation of its harmonic spectrum, by frozen waves, found no imaginary mode at its own wavevectors.", "The remaining notes are on the crystal's structure and ground state.", "Another structure of this formula, a measured one (COD 9008568) in space group Fd-3m, lies 126 meV per atom below the crystal."]}, "run_times": {"this_property": ["r²SCAN relaxation in a fixed cell, 7 runs (2 atoms, 4,320 k-points, 1 step): 11 to 13 s each on 4 vCPUs (AMD EPYC), summing to 81 s.", "r²SCAN DFPT Γ-point phonons with their ground state, 3 runs (2 atoms, 3,993 k-points): 27 to 60 s each on 16 vCPUs (AMD EPYC), summing to 1.9 min.", "Together these used 37 vCPU-minutes."]}}